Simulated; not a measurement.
{"formula": "Sr3RhCmO6", "space_group": "R-3c", "property": "electric field gradients and quadrupole couplings", "method": {"name": "r²SCAN", "program": "dft", "known_error": "In our tests on 74 crystals, none a known magnet or with a U, 83 quadrupole couplings lay typically 10% from the measured ones, but small ones can be far off, and in four salts with nearly degenerate d orbitals Fe's Mössbauer splittings were mostly 1.6 to 3 times too large."}, "notes": ["The gradients are for atoms at rest. Vzz is the tensor's principal value of largest size. A coupling is the size of eQVzz/h, for the isotope's tabulated quadrupole moment Q (Stone, IAEA, INDC(NDS)-0833, 2021).", "Spin–orbit coupling is left out, which can move the gradients at and beside Cm. In our tests it moved some heavy elements' by next to nothing, and Bi's in Bi₂Se₃ by over half.", "The gradients are those of the magnetic state, whose order, uneven filling of the orbitals or slight distortion can give a site a gradient or an asymmetry that the structure's symmetry forbids. Where it makes a site's atoms differ, the largest is given. An NQR line leaves out the hyperfine field of that order, which would split it.", "The remaining notes are on the crystal's structure and ground state.", "Nearly all the compounds of Cm from which the hull is built are copies of like elements' compounds, so a missing competing phase is likelier than usual.", "The gap in r²SCAN is typically 20 to 30% too narrow, by our tests.", "r²SCAN can choose the wrong magnetic order, or give one to a crystal that really has none."], "caution": "Some of these results are doubtful; see the notes after them.", "values": {"sites": {"Sr": {"Vzz_1e21_V_per_m2": 4.41, "asymmetry": 0.97, "isotope": "87Sr", "quadrupole_coupling_size_MHz": 32.5, "highest_NQR_line_MHz": 4.98}, "Rh": {"Vzz_1e21_V_per_m2": 2.82, "asymmetry": 0.0}, "Cm": {"Vzz_1e21_V_per_m2": null}, "O": {"Vzz_1e21_V_per_m2": 8.22, "asymmetry": 0.19, "Vzz_axis": "towards a neighbouring Rh", "isotope": "17O", "quadrupole_coupling_size_MHz": 5.09, "highest_NQR_line_MHz": 1.51}}}, "structure": {"cell": {"a": 9.807, "c": 11.525}, "sites": [["Sr", "18e", 0.37, 0, 0.25], ["Rh", "6b", 0, 0, 0], ["Cm", "6a", 0, 0, 0.25], ["O", "36f", 0.0233, 0.1818, 0.3915]], "relaxed_in": "r²SCAN", "starting_structure": "a guess, made by putting other elements into another crystal's structure, with its cell estimated from like compounds, by learned potentials and a fit to DFT's volumes"}, "ground_state": {"method": "r²SCAN", "program": "dft", "energy_above_hull_meV_per_atom": 0, "magnetic_order": "antiferromagnetic"}, "notes_on_the_results": {"notes": ["In 10²¹ V/m², Vzz comes out as −87.9 (asymmetry 0.00) at Cm. That isn't given as a value, since the f shell may be partly filled, and this calculation can't be relied on for which of its orbitals are filled.", "By Löwdin's projections, O's p orbital along the axis of Vzz holds 1.52 electrons, and the two across it 1.71 each on average. These counts move charge from anions to cations, so they compare only between sites with like neighbours, and to about 0.03 electron. In our tests an imbalance of under 0.2 electron followed the gradient poorly.", "Where the asymmetry is near 1, Vzz's sign and axis say little."]}, "run_times": {"this_property": ["r²SCAN single point with electric field gradients (22 atoms, 128 k-points, spin-polarised): 17 s on 16 vCPUs (AMD EPYC).", "r²SCAN single point (22 atoms, 128 k-points, spin-polarised): 80 s on 16 vCPUs (Intel Xeon).", "Together these used 26 vCPU-minutes."]}}